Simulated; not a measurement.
{"formula": "SrCu3Ru4O12", "space_group": "Im-3", "property": "electric field gradients and quadrupole couplings", "method": {"name": "r²SCAN", "program": "dft", "known_error": "In our tests on 74 crystals, none a known magnet or with a U, 83 quadrupole couplings lay typically 10% from the measured ones, but small ones can be far off, and in four salts with nearly degenerate d orbitals Fe's Mössbauer splittings were mostly 1.6 to 3 times too large."}, "notes": ["The gradients are for atoms at rest. Vzz is the tensor's principal value of largest size. A coupling is the size of eQVzz/h, for the isotope's tabulated quadrupole moment Q (Stone, IAEA, INDC(NDS)-0833, 2021).", "The gradients are those of the magnetic state, whose order, uneven filling of the orbitals or slight distortion can give a site a gradient or an asymmetry that the structure's symmetry forbids. Where it makes a site's atoms differ, the largest is given. An NQR line leaves out the hyperfine field of that order, which would split it.", "The remaining notes are on the crystal's structure and ground state.", "Without a U, r²SCAN can turn an insulating oxide or halide with moments into a metal.", "r²SCAN can give a metal moments that are too large, or that the real one lacks, and can choose the wrong order."], "caution": "Some of these results are doubtful; see the notes after them.", "values": {"sites": {"Sr": {"Vzz_1e21_V_per_m2": 0.0}, "Cu": {"Vzz_1e21_V_per_m2": -7.29, "asymmetry": 0.2, "Vzz_axis": "along ⟨100⟩", "isotope": "63Cu", "quadrupole_coupling_size_MHz": 38.8, "highest_NQR_line_MHz": 19.5}, "Ru": {"Vzz_1e21_V_per_m2": 0.24, "asymmetry": 0.0, "isotope": "101Ru", "quadrupole_coupling_size_MHz": 2.69, "highest_NQR_line_MHz": 0.808}, "O": {"Vzz_1e21_V_per_m2": -9.04, "asymmetry": 0.32, "isotope": "17O", "quadrupole_coupling_size_MHz": 5.6, "highest_NQR_line_MHz": 1.65}}}, "structure": {"cell": {"a": 7.443}, "sites": [["Sr", "2a", 0, 0, 0], ["Cu", "6b", 0, 0.5, 0.5], ["Ru", "8c", 0.25, 0.25, 0.25], ["O", "24g", 0, 0.1751, 0.3113]], "relaxed_in": "r²SCAN", "starting_structure": "a calculated one from the Materials Project"}, "ground_state": {"method": "r²SCAN", "program": "dft", "energy_above_hull_meV_per_atom": 0, "magnetic_order": "ferrimagnetic"}, "notes_on_the_results": {"notes": ["By Löwdin's projections, Cu's d orbitals hold 9.30 electrons, and dxy + dx²−y² − (dxz + dyz)/2 − dz² is −0.57, with z along the axis of Vzz. These counts move charge from anions to cations, so they compare only between sites with like neighbours, and to about 0.03 electron. A positive imbalance makes Vzz more positive, but uneven p orbitals, which aren't counted, often outweigh it.", "At Ru and O, a coarser mesh of k-points may change the gradient by up to a quarter, or by 0.04 × 10²¹ V/m² where it is small.", "The remaining notes are on the crystal's structure and ground state.", "The ground state leaves out spin–orbit coupling, which is strong on Ru, and can change or remove the moments, and with them the order and any gap."]}, "run_times": {"this_property": ["r²SCAN single point with electric field gradients, 2 runs (20 atoms, spin-polarised): 27 s (8×8×8 k-mesh) and 67 s (864 k-points) on 16 vCPUs.", "r²SCAN single point (20 atoms, 8×8×8 k-mesh, spin-polarised): 31 s on 16 vCPUs (AMD EPYC).", "Together these used 33 vCPU-minutes."]}}